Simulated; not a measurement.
{"formula": "SrMgNi2In4", "space_group": "Amm2", "property": "plasma frequency and Fermi velocity", "method": {"name": "r²SCAN", "program": "The DFT code and BoltzTraP2 26.3.1", "known_error": "In our tests on 28 metals, its plasma frequencies missed the measured ones by 13% in the median and were mostly too high, most of all in the magnets Fe and FeSn, at 1.7 and 2.6 times the measured."}, "notes": ["BoltzTraP2 interpolated the bands from 3770 irreducible k-points. The sums over the Fermi surface are at 300 K, without spin–orbit coupling. The plasma frequency is Drude's, unscreened. All electrons are taken to have one mean free path λ, which isn't calculated. Correlations that make electrons heavier are left out."], "structure": {"cell": {"a": 7.612, "b": 4.341, "c": 10.202}, "sites": [["Sr", "2a", 0, 0, 0], ["Mg", "2b", 0.5, 0, 0.1183], ["Ni", "2a", 0, 0, 0.2808], ["Ni", "2b", 0.5, 0, 0.8483], ["In", "4c", 0.2094, 0, 0.708], ["In", "4c", 0.3101, 0, 0.4079]], "relaxed_in": "r²SCAN", "starting_structure": "a calculated one from the Open Quantum Materials Database"}, "values": {"plasma_frequency_eV": 4.37, "rms_fermi_velocity_1e5_m_per_s": 6.28, "resistivity_times_mean_free_path_1e-16_ohm_m2": 17.2, "lowest_plasma_frequency_eV": 3.82, "highest_plasma_frequency_eV": 4.73, "resistivity_times_mean_free_path_along_best_axis_1e-16_ohm_m2": 14.6, "resistivity_times_mean_free_path_along_worst_axis_1e-16_ohm_m2": 21.9}, "ground_state": {"method": "r²SCAN", "program": "dft", "energy_above_hull_meV_per_atom": 93, "magnetic_order": "none"}, "notes_on_the_results": {"notes": ["The plasma frequency is 4.73 eV along b, 4.52 along a and 3.82 along c, with a root mean square of 4.37. On their own k-mesh, these sums have 0.39 states per eV and atom at the Fermi level.", "The resistivity times λ is 14.6 × 10⁻¹⁶ Ω m² along b, 16.7 along a and 21.9 along c, with a harmonic mean of 17.2."]}, "run_times": {"this_property": ["r²SCAN single point with band energies (8 atoms, 288 k-points, bands at 90 k-points): 32 s on 4 vCPUs (AMD EPYC).", "r²SCAN single point with band energies, 9 runs (8 atoms, 288 k-points): from 15 s (bands at 228 k-points) to 53 s (bands at 1,885 k-points) on 16 vCPUs (AMD EPYC), summing to 4.4 min.", "BoltzTraP2, band interpolation and Boltzmann transport, 4 runs (8 atoms, 5 bands): from 5 s (90 irreducible k-points) to 13 s (1,463 irreducible k-points) on 4 vCPUs (AMD EPYC), summing to 30 s.", "BoltzTraP2, band interpolation and Boltzmann transport (8 atoms, 5 bands, 3,770 irreducible k-points): 45 s on 32 vCPUs (AMD EPYC).", "Together these used 99 vCPU-minutes."]}}